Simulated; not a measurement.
{"formula": "Y5Sc4Pt4", "space_group": "I4/m", "property": "electric field gradients and quadrupole couplings", "method": {"name": "r²SCAN", "program": "dft", "known_error": "These runs use the DFT code's usual PAW data, as the ground state did."}, "notes": ["The gradients are for atoms at rest. Vzz is the tensor's principal value of largest size. A coupling is the size of eQVzz/h, for the isotope's tabulated quadrupole moment Q (Stone, IAEA, INDC(NDS)-0833, 2021). A site's number counts its element's sites in the structure's order.", "Spin–orbit coupling is left out, which can move the gradients at and beside Pt. In our tests it moved some heavy elements' by next to nothing, and Bi's in Bi₂Se₃ by over half.", "We haven't compared a gradient at Pt with measurement, so the known error doesn't cover it.", "The gradients are those of the magnetic state, whose order, uneven filling of the orbitals or slight distortion can give a site a gradient or an asymmetry that the structure's symmetry forbids. Where it makes a site's atoms differ, the largest is given. An NQR line leaves out the hyperfine field of that order, which would split it."], "caution": "Some of these results are doubtful; see the notes after them.", "values": {"sites": {"Y1": {"Vzz_1e21_V_per_m2": 5.9, "asymmetry": 0.0}, "Y2": {"Vzz_1e21_V_per_m2": -2.25, "asymmetry": 0.14}, "Sc": {"Vzz_1e21_V_per_m2": 4.08, "asymmetry": 0.1, "isotope": "45Sc", "quadrupole_coupling_size_MHz": 21.7, "highest_NQR_line_MHz": 4.65}, "Pt": {"Vzz_1e21_V_per_m2": 18.1, "asymmetry": 0.06, "Vzz_axis": "at right angles to c (towards a neighbouring Sc)"}}}, "structure": {"cell": {"a": 11.509, "c": 4.567}, "sites": [["Y", "2a", 0, 0, 0], ["Y", "8h", 0.3095, 0.3719, 0], ["Sc", "8h", 0.1038, 0.5943, 0], ["Pt", "8h", 0.0789, 0.2576, 0]], "relaxed_in": "r²SCAN", "starting_structure": "a calculated one from the Alexandria database"}, "ground_state": {"method": "r²SCAN", "program": "dft", "energy_above_hull_meV_per_atom": 53, "magnetic_order": "ferromagnetic"}, "notes_on_the_results": {"notes": ["Among the atoms of Pt, Vzz lies along 2 different directions.", "By Löwdin's projections in the DFT code, Pt's d orbitals hold 8.99 electrons, and dxy + dx²−y² − (dxz + dyz)/2 − dz² is −0.02, with z along the axis of Vzz. These counts move charge from anions to cations, so they compare only between sites with like neighbours, and to about 0.03 electron. A positive imbalance makes Vzz more positive, but uneven p orbitals, which aren't counted, often outweigh it.", "The gradient at Pt is what is left of large parts that cancel.", "At Y1, Y2 and Sc, a coarser mesh of k-points may change the gradient by up to a quarter, or by 0.04 × 10²¹ V/m² where it is small.", "The remaining notes are on the crystal's structure and ground state.", "DFT often gives a metal weak moments that the real one lacks, so this one's may not be real."]}, "run_times": {"this_property": ["r²SCAN single point with electric field gradients (13 atoms, 648 k-points, spin-polarised): 3.2 min on 16 vCPUs (Intel Xeon).", "r²SCAN single point with electric field gradients on a coarser k-mesh as a check (13 atoms, 324 k-points, spin-polarised): 2.8 min on 4 vCPUs (Intel Xeon).", "r²SCAN single point (13 atoms, 324 k-points, spin-polarised): 42 s on 16 vCPUs (AMD EPYC).", "Together these used 74 vCPU-minutes."]}}